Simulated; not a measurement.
{"formula": "CdTe", "space_group": "P6_3mc", "property": "point defect", "of": {"defect": "O on Te's site"}, "method": {"name": "r²SCAN+rVV10 supercell at one k-point, searched from several starting structures in PBEsol, corrected for its size, and set against HSE06's band edges", "program": "VASP 6.6.1, with our DFT code for the band edges and the permittivity, and pydefect 0.10.1 for the correction", "known_error": "This sort of defect wasn't checked systematically, but donors' levels deeper than 0.1 eV were 0.4 eV from measured ones on average, and anion vacancies' 0.6 eV; formation energies were 0.5 eV off for Schottky and Frenkel pairs, nearly all in halides, and a like calculation of neutral oxygen vacancies was 0.8 eV off."}, "notes": ["Charges from +2 to −2 were calculated, in a supercell of 48 atoms whose images lie 11.9 Å apart. There, at one mean-value k-point, away from Γ, VASP relaxed 15 defect structures with PBEsol, and then, with r²SCAN+rVV10, the best at each charge that the defect held. A relaxation stops, often at its first step in the second functional, once it is predicted to gain under 4 meV more in the first or 8 meV in the second, and that gain is counted. One that runs out of steps may have up to 50 meV left. The size correction (after Kumagai and Oba) uses a static permittivity of 10.0 to 10.4 by axis.", "O₂ is taken as no richer than at 1000 K and 1 bar, and all else is at 0 K.", "An electron that might trap itself beside it wasn't sought. Only the nearest neighbours are listed, so longer bonds may be left out.", "The remaining notes are on the crystal's structure and ground state.", "The gap in r²SCAN+rVV10 is typically 20 to 30% too narrow, by our tests.", "With spin–orbit coupling a gap in r²SCAN+rVV10 is usually too narrow, so it needn't be nearer the real one than the gap without."], "caution": "Some of these results are doubtful; see the notes after them.", "structure": {"cell": {"a": 4.605, "c": 7.55}, "sites": [["Cd", "2b", "1/3", "2/3", 0], ["Te", "2b", "1/3", "2/3", 0.3742]], "relaxed_in": "r²SCAN+rVV10", "starting_structure": "a calculated one from the Materials Project"}, "values": {"host_band_gap_eV": 1.61, "stable_charges": [0], "transition_levels": [], "formation_energy_with_fermi_level_at_valence_band_top_eV": {"0": 1.2, "-1": 2.91}, "formation_energy_with_fermi_level_in_mid_gap_eV": 1.2, "growth_for_these_energies": {"favours_the_defect": "most", "chemical_potentials_from_elements_at_0_K_eV": {"O": -1.85, "Te": -0.26}, "in_equilibrium_with": ["solid CdO from the Materials Project"]}}, "ground_state": {"method": "r²SCAN+rVV10", "program": "our DFT code", "energy_above_hull_meV_per_atom": 0, "magnetic_order": "none"}, "notes_on_the_results": {"notes": ["Aligned by the mean electrostatic potential, HSE06's valence-band top lies 0.22 eV below r²SCAN+rVV10's, and its conduction-band bottom 0.17 eV above r²SCAN+rVV10's, whose gap is 1.22 eV with the supercell's settings. These values leave out spin–orbit coupling, which narrows the ground state's gap by 0.26 eV. Unless it is said below, a deep level stays put while those edges move, so its depth changes by that edge's shift.", "The defect is neutral at every Fermi level, with no level in the gap. No negative state was found to be stable in the gap (though the crossing (0/−1) lies only 0.09 eV inside the conduction band).", "At a charge of 0, it has 4 Cd at 2.30 Å, where Te had 4 Cd at 2.82 Å.", "These numbers aren't settled, and are only for information. With the Fermi level at the valence-band top, the formation energy came out at 4.97 eV at a charge of −2.", "With the Fermi level at the valence-band top, the formation energy is 2.67 eV at a charge of +2 and 3.08 eV at +1. By these runs those charges are never stable, and in a larger cell the defect may not keep them.", "Another form of this crystal is 3 meV per atom lower, so this one may be unstable to a distortion that this supercell can't hold."]}, "run_times": {"this_property": ["Our DFT code, r²SCAN single point, 2 runs (4 atoms): 6 s (75 k-points) and 7 s (320 k-points) on 4 vCPUs (AMD EPYC).", "Our DFT code, r²SCAN single point with band energies, 3 runs (4 atoms): from 6 s (75 k-points, bands at 3 k-points) to 10 s (75 k-points, bands at 60 k-points) on 4 vCPUs, summing to 22 s.", "Our DFT code, HSE06 single point (4 atoms, 144 k-points): 20 s on 16 vCPUs (AMD EPYC).", "Our DFT code, r²SCAN DFPT Γ-point phonons, permittivity and Born charges with their ground state (4 atoms, 196 k-points, 600-point k-mesh for the density and further k-points of its own for the field's response): 91 s on 4 vCPUs (AMD EPYC).", "pydefect, finite-size charge corrections, 17 runs: 2 to 4 s each on 4 vCPUs, summing to 41 s.", "Its runs, timed or not, include those on the perfect crystal, and any on an element, but not those behind its hull of competing phases."]}}